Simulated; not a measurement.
{"formula": "Al2CS", "space_group": "P-4m2", "property": "point defect", "of": {"defect": "C on Al's site"}, "method": {"name": "r²SCAN supercell at one k-point, searched from several starting structures in PBEsol, corrected for its size, and set against HSE06's band edges", "program": "VASP 6.6.1, with our DFT code for the band edges and the permittivity, and pydefect 0.10.1 for the correction"}, "notes": ["Charges from +1 to −1 were calculated, in a supercell of 64 atoms whose images lie 10.3 Å apart. There, at one mean-value k-point, away from Γ, VASP relaxed ten defect structures with PBEsol, and then, with r²SCAN, the best at each charge that the defect held. A relaxation stops, often at its first step in the second functional, once it is predicted to gain under 4 meV more in the first or 8 meV in the second, and that gain is counted. One that runs out of steps may have up to 50 meV left. The size correction (after Kumagai and Oba) uses a static permittivity of 9.4 to 11.0 by axis.", "Aligned by the mean electrostatic potential, HSE06's valence-band top lies 0.46 eV below r²SCAN's, and its conduction-band bottom 0.08 eV below r²SCAN's, whose gap is 0.80 eV with the supercell's settings. Unless it is said below, a deep level stays put while those edges move, so its depth changes by that edge's shift.", "Only the nearest neighbours are listed, so longer bonds may be left out."], "caution": "Some of these results are doubtful; see the notes after them.", "structure": {"cell": {"a": 3.443, "c": 5.131}, "sites": [["Al", "2g", 0, 0.5, 0.1885], ["C", "1a", 0, 0, 0], ["S", "1c", 0.5, 0.5, 0.5]], "relaxed_in": "r²SCAN", "starting_structure": "a calculated one from the Open Quantum Materials Database"}, "values": {"host_band_gap_eV": 1.19, "stable_charges": [1, 0], "transition_levels": [{"charges": "+1/0", "above_valence_band_eV": 1.15, "below_conduction_band_eV": 0.04, "kind": "shallow donor"}], "formation_energy_with_fermi_level_at_valence_band_top_eV": {"+1": 2.13, "0": 3.27}, "formation_energy_with_fermi_level_in_mid_gap_eV": 2.72, "growth_for_these_energies": {"favours_the_defect": "most", "chemical_potentials_from_elements_at_0_K_eV": {"C": 0.0, "Al": -0.39}, "in_equilibrium_with": ["the phases into which the crystal would decompose, in its place", "elemental C", "solid Al₄C₃ from the Materials Project"]}, "opposite_growth": {"chemical_potentials_from_elements_at_0_K_eV": {"C": -0.51, "Al": 0.0}, "in_equilibrium_with": ["the phases into which the crystal would decompose, in its place", "elemental Al", "solid Al₄C₃ from the Materials Project"], "adds_to_formation_energy_eV": 0.9}}, "ground_state": {"method": "r²SCAN", "program": "our DFT code", "energy_above_hull_meV_per_atom": 48, "magnetic_order": "none"}, "notes_on_the_results": {"notes": ["The level (+1/0) is shallow: no deeper state of its electron was found by a search that began in PBEsol, and a hydrogen-like model with a calculated band mass of 0.28 free-electron masses binds it by roughly 0.039 eV.", "At a charge of +1, it has 2 C at 1.36 Å, where Al had 2 C at 1.97 Å and 2 S at 2.35 Å (of which 2 S are now 3.03 Å away), and lies 0.9 Å off the site.", "These energies put the crystal 25 meV per atom above its competing phases of other formulas, which is within the functional's error, so it is taken as level with them, which narrows the chemical potentials' range or fixes them.", "At a charge of −1 the extra electrons spread widely from each of the search's usual starting structures that settled in PBEsol, whose conduction band lies too low. So four distorted starting structures were relaxed again at a k-point where that band lies 1.23 eV higher. The lowest structure that kept those electrons localised wasn't the best at that charge back at the usual k-point. A DX centre isn't ruled out.", "With the Fermi level at the valence-band top, the formation energy is 5.57 eV at a charge of −1. By these runs that charge is never stable, and in a larger cell the defect may not keep it.", "The remaining notes are on the crystal's structure and ground state.", "The crystal lies 48 meV per atom above another structure of this formula, one from OQMD in space group I-42d.", "At its size, the gap in r²SCAN is typically 20 to 40% too narrow, by our tests, and can be under half the real one."], "on_the_method": {"known_error": "This sort of defect wasn't checked systematically, but donors' levels deeper than 0.1 eV were 0.4 eV from measured ones on average, and anion vacancies' 0.6 eV; formation energies were 0.5 eV off for Schottky and Frenkel pairs, nearly all in halides, and a like calculation of neutral oxygen vacancies was 0.8 eV off."}}, "run_times": {"this_property": ["Our DFT code, r²SCAN single point (4 atoms, 150 k-points): 5 s on 4 vCPUs (Intel Xeon).", "Our DFT code, HSE06 single point with band energies (4 atoms, 256 k-points, bands at 1 k-point): 13 s on 16 vCPUs (Intel Xeon).", "Our DFT code, r²SCAN single point with band energies (4 atoms, 432 k-points, bands at 4 k-points): 8 s on 4 vCPUs (Intel Xeon).", "Our DFT code, r²SCAN DFPT Γ-point phonons, permittivity and Born charges with their ground state (4 atoms, 256 k-points, further k-points of its own for the field's response): 20 s on 4 vCPUs (AMD EPYC).", "pydefect, finite-size charge corrections, 11 runs: 2 to 3 s each on 4 vCPUs, summing to 25 s.", "Its runs, timed or not, include those on the perfect crystal, and any on an element, but not those behind its hull of competing phases."]}}